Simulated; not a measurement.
{"formula": "FeCo2Ni9", "space_group": "P4/mmm", "property": "orbital make-up of the electronic states", "method": {"name": "r²SCAN, with Löwdin's projections of the states", "program": "our DFT code", "known_error": "In our tests on 61 crystals, our DFT code and VASP agreed within 0.05 eV on a centre and 1 point on a share nine times in ten, but another choice of orbitals often changes a share by 10 to 60% of itself, and typically moves a centre by 0.1 eV, or by 0.3 for an early metal's d and 0.7 for a metal's p."}, "notes": ["Our DFT code projects the states on free atoms' orbitals, made orthogonal by Löwdin's method, and our own script averages over energy, so counts and shares are approximate.", "A shell's centre is the mean energy of the middle 80% of its filled states, over all its element's atoms, and its marks are the means around their 10% and 90% points. Its count includes its share of the bonds, so a formally empty shell has one too.", "Energies are from the Fermi level, and states are counted down to −12 eV. A shell may have gaps between its marks, so its centre is a mean and needn't be a level. Weight in a distant band can pull a mark far out, and the centre too.", "Densities of states are of both spins, and are converged to about 5%, except beside narrow peaks and in dips. Those at the Fermi level are averaged over about 0.1 eV, so beside a steep edge they take in its tail.", "The rest of the states lies in shells that aren't named, such as most elements' outer s, or in no orbital, as between the atoms. Most metals' empty p shells aren't projected on, so their neighbours' counts and shares take in part of that weight.", "The remaining notes are on the crystal's structure and ground state.", "r²SCAN puts the magnetic metals Cr, Fe and Co too low in energy beside many of their compounds, so one that has been made can seem unstable, most of all where that element is among its competing phases.", "r²SCAN can give a metal moments that are too large, or that the real one lacks, and can choose the wrong order."], "structure": {"cell": {"a": 3.478, "c": 10.621}, "sites": [["Fe", "1a", 0, 0, 0], ["Co", "2g", 0, 0, 0.3337], ["Ni", "1c", 0.5, 0.5, 0], ["Ni", "2e", 0, 0.5, 0.5], ["Ni", "2h", 0.5, 0.5, 0.3336], ["Ni", "4i", 0, 0.5, 0.1669]], "relaxed_in": "r²SCAN", "starting_structure": "a calculated one from the Alexandria database"}, "values": {"filled_shells": {"Fe 3d": {"electrons_per_atom": 6.6, "centre_eV": -3.81, "lower_mark_eV": -5.6, "upper_mark_eV": -1.5}, "Co 3d": {"electrons_per_atom": 7.7, "centre_eV": -3.09, "lower_mark_eV": -5.1, "upper_mark_eV": -0.9}, "Ni 3d": {"electrons_per_atom": 8.8, "centre_eV": -2.51, "lower_mark_eV": -4.5, "upper_mark_eV": -1.0}}, "states_at_the_fermi_level_per_eV_per_atom": 0.84, "mean_states_per_eV_per_atom_in_ranges_from_the_fermi_level": {"−1.5 to 0 eV": 1.29, "−0.3 to 0 eV": 0.73, "0 to 0.3 eV": 1.16, "0 to 1.5 eV": 0.9}, "shares_at_the_fermi_level_percent": {"Ni 3d": 67, "Co 3d": 19, "Fe 3d": 4, "the rest": 11}, "states_at_the_fermi_level_per_eV_per_atom_of_its_element": {"Fe 3d": 0.35, "Co 3d": 0.98, "Ni 3d": 0.74}}, "ground_state": {"method": "r²SCAN", "program": "our DFT code", "energy_above_hull_meV_per_atom": 23, "magnetic_order": "ferromagnetic"}, "notes_on_the_results": {"notes": ["Within 1.5 eV of the Fermi level the density of states, per eV and atom and averaged over about 0.1 eV, is highest (3.31) at −1.45 eV. Within 1.5 eV of the Fermi level it is lowest (0.36) at the upper end of that range."]}, "run_times": {"this_property": ["Our DFT code, r²SCAN single point with density of states (12 atoms, 400 k-points, 2,527-point k-mesh for the density of states, spin-polarised): 2.5 min on 16 vCPUs (Intel Xeon)."]}}